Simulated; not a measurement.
{"formula": "Cs2ZnGe3Se8", "space_group": "P2_12_12_1", "property": "relaxed structure and ground state", "method": {"name": "r²SCAN+D3", "program": "dft", "in_general": "The crystal is relaxed with density functional theory in a plane-wave PAW code, using r²SCAN+D3, with spin. That is r²SCAN, a meta-GGA functional, with the D3(BJ) correction for dispersion forces. DFT starts from a learned potential's guess (PET-MAD or PET-OMat) where that lies near the starting structure, and from the starting structure too where the guess goes far. A few collinear magnetic orders are tried wherever a moment survives, and the relaxation keeps the starting symmetry unless such an order lowers it. All this is at 0 K, for perfectly ordered crystals, without zero-point energy, spin–orbit coupling or a Hubbard U. D3 adds an attraction between pairs of atoms, whose strength goes by their elements and their numbers of neighbours. It is used with Becke–Johnson damping and without its three-body term. D4 has one, but its pair terms differ too, since they depend on charges and have other fitted numbers. In the binding between layers, chains or molecules, that difference outweighed the triples in about half of 38 crystals that we compared. For some elements the pairs' strength can change abruptly with the number of neighbours, which put steps of up to 75 meV per atom in the energies of their measured crystals as we scaled the cells. Such steps turned up with Cr, Mn, Fe, Co, Ni, Ge, Mo, Tc, Ru, Pd, In, Sn, W, Re, Tl and Pb, though seldom with some of them."}, "notes": ["The dispersion term of r²SCAN+D3 can change abruptly with an atom's number of neighbours. As we scaled measured crystals' cells, this put steps of up to 5 meV per atom in the energies of some with Ge. We didn't check this crystal or its elements' references for such a step. One could make its cell and energy wrong."], "structure": {"cell": {"a": 7.587, "b": 12.577, "c": 17.687}, "sites": [["Cs", "4a", 0.2455, 0.1853, 0.3489], ["Cs", "4a", 0.2477, 0.1224, 0.9469], ["Zn", "4a", 0.0096, 0.9983, 0.6519], ["Ge", "4a", 0.0096, 0.5198, 0.3475], ["Ge", "4a", 0.236, 0.5517, 0.6787], ["Ge", "4a", 0.2375, 0.5609, 0.0173], ["Se", "4a", 0.003, 0.8963, 0.0475], ["Se", "4a", 0.0051, 0.903, 0.2609], ["Se", "4a", 0.0156, 0.1143, 0.7641], ["Se", "4a", 0.0194, 0.1162, 0.5401], ["Se", "4a", 0.2363, 0.3675, 0.6422], ["Se", "4a", 0.24, 0.1272, 0.1505], ["Se", "4a", 0.24, 0.3747, 0.8448], ["Se", "4a", 0.2404, 0.3768, 0.0528]], "relaxed_in": "r²SCAN+D3", "starting_structure": "a measured one from the Crystallography Open Database", "before_relaxation": {"space_group": "P2_12_12_1", "cell": {"a": 7.576, "b": 12.619, "c": 17.654}, "sites": [["Cs", "4a", 0.2452, 0.1851, 0.3484], ["Cs", "4a", 0.2486, 0.1255, 0.9464], ["Zn", "4a", 0.0125, 0.9973, 0.6516], ["Ge", "4a", 0.0114, 0.5195, 0.3476], ["Ge", "4a", 0.2362, 0.549, 0.679], ["Ge", "4a", 0.2377, 0.5607, 0.0168], ["Se", "4a", 0.003, 0.8973, 0.0482], ["Se", "4a", 0.0045, 0.9037, 0.2612], ["Se", "4a", 0.0162, 0.1115, 0.7648], ["Se", "4a", 0.0212, 0.1159, 0.5392], ["Se", "4a", 0.2362, 0.367, 0.6411], ["Se", "4a", 0.2372, 0.1281, 0.1502], ["Se", "4a", 0.2383, 0.3751, 0.8447], ["Se", "4a", 0.241, 0.379, 0.0536]]}}, "values": {"volume_Å3_per_atom": 30.14, "density_g_per_cm3": 4.65, "formation_energy_eV_per_atom": -0.762, "band_gap_eV": 1.75, "least_direct_gap_eV": 1.75, "magnetic_order": "none"}, "measured": ["Measured at an unlisted temperature: a = 7.576 Å, b = 12.619 Å and c = 17.654 Å (Morris et al., Chemistry of Materials, 2013; COD 4001807). The relaxed volume is the same. In the measured cell, the relaxed fractional coordinates put every atom within 0.05 Å of its measured place."], "notes_on_the_results": {"notes": ["Relaxed Cs₂ZnGe₃Se₈: space group P2_12_12_1, 56 atoms in the primitive cell, 30.14 Å³ per atom, 4.65 g/cm³", "Neighbours: Cs1 has 11 Se at 3.58 to 4.44 Å, 1 Cs at 4.24 Å, 5 Ge at 4.37 to 4.63 Å and 2 Zn at 4.45 and 4.57 Å [2 more Se at 5.14 to 5.20 Å]. Cs2 has 9 Se at 3.60 to 3.85 Å. Zn has 4 Se (1 at 2.45, 1 at 2.46 and 2 at 2.47 Å) [ZnSe₄ tetrahedron, angles 101 to 115°]. Ge1, Ge2 and Ge3 have 4 Se at 2.30 to 2.42 Å [GeSe₄ tetrahedron, angles 96 to 117°]. Se1, Se2 and Se8 have 2 Ge at 2.37 to 2.42 Å (83 to 101° apart) and 3 Cs at 3.71 to 4.28 Å. Se3 has 1 Ge at 2.30 Å, 1 Zn at 2.46 Å (Ge–Se–Zn 98°) and 3 Cs (1 at 3.68, 1 at 3.81 and 1 at 4.44 Å). Se4 has 1 Ge at 2.30 Å, 1 Zn at 2.47 Å (Ge–Se–Zn 98°) and 3 Cs (1 at 3.79, 1 at 3.85 and 1 at 3.89 Å). Se5 has 2 Ge at 2.39 and 2.40 Å (83° apart) and 2 Cs at 3.79 and 3.92 Å. Se6 has 1 Ge at 2.33 Å, 1 Zn at 2.47 Å (Ge–Se–Zn 105°) and 2 Cs at 3.58 and 3.60 Å. Se7 has 1 Ge at 2.32 Å, 1 Zn at 2.45 Å (Ge–Se–Zn 106°) and 1 Cs at 3.65 Å. The shortest Ge–Ge distance is 3.19 Å and Zn–Ge 3.59 Å.", "Formation energy: −0.762 eV per atom, from bcc Cs (space group Im-3m), hcp Zn (space group P6_3/mmc), Ge (space group Fd-3m) and trigonal Se (space group P3_121).", "Magnetism: no moments survive from a start with parallel spins.", "Band gap (r²SCAN+D3): 1.75 eV, direct, at a point near k = (0, 0.17, 0). Here k is in the reciprocal axes of the conventional cell."]}, "run_times": {"this_calculation": ["The learned potential PET-MAD, first guess at the structure, which DFT may not use (56 atoms): 11 s on 4 vCPUs (Intel Xeon).", "r²SCAN+D3 single point, 2 runs (56 atoms): 67 s (6 k-points, spin-polarised) and 70 s (45 k-points) on 16 vCPUs (AMD EPYC).", "r²SCAN+D3 relaxation (56 atoms, 6 k-points, 6 steps): 62 s on 16 vCPUs (AMD EPYC).", "r²SCAN+D3 single point with band energies, 2 runs (56 atoms, 8 k-points, bands at 27 k-points): 82 s to 1.7 min each on 16 vCPUs (AMD EPYC).", "s-dftd3, D3 dispersion energies at several volumes (56 atoms): 1 s on 4 vCPUs (Intel Xeon).", "Together these used 1.7 vCPU-hours."]}}